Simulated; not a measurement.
{"material": "amorphous SiO₂/largely crystalline HfO₂ with an oxide layer of Ta, at 10.9×10¹⁴ cations/cm²", "family": "thinner and thicker dipole layers between amorphous silica and largely crystalline hafnia", "design": {"dopant": "Ta", "codopant": null, "share": 50, "cations": 12}, "added_cations_1e14_per_cm2": {"Ta": 10.88}, "method": "Learned potentials made this structure. NEP89 quenched the two films, and PET-MAD relaxed them, and then, with every mass set to 25 u, melted the middle of the stack at 5000 K, held it at 3200 K for 4.5 ps, cooled it to 1400 K in 9 ps and then to 100 K, and relaxed it. r²SCAN at 500 eV (PAW, Γ point, dipole correction) then relaxed it for up to 12 steps, towards 0.12 eV/Å. Atoms tagged 0 stayed where the potentials put them, and those tagged 2 moved as one body. The undoped stacks' and crystalline oxides' values were calculated beforehand in the DFT code, with the same PAW files. A threshold shift is the vacuum step of a blank, which is the same stack with a layer of HfO₂, less this stack's. The blank's layer has as many cations as this one. What HSE06 adds to the blank is taken from a blank with eight. No cell was tested for whether bonds still join the silica to the hafnia.", "check_against_measurements": "At this dose the method failed its check. With La, Al and Y, mean shifts from the blank were 0.37 V off, where predicting no shift gives 0.29, though the three came out in the measured order. From the stack with no layer, which wasn't the check's zero, they were 0.20 V off. The measured values were interpolated or scaled from other doses, and the other elements and quantities are unchecked at this one. Measured with Ta alone, in other stacks: about +0.1 V from a cap of unknown dose (Sato et al., VLSI Symposium 2008).", "limits": "There is no silicon channel, gate metal or fixed charge, and the layer was put at the interface by hand. The potentials have no explicit long-range electrostatics. PET-MAD's energies favour large dipoles more than r²SCAN's do, so it probably exaggerates differences between layers. The slab's free faces can set its gap. The melt's height is fixed by an assumed volume for each oxide, which the added thickness mostly repeats.", "note": "This is one small glass. Its step scatters from glass to glass by 0.6 to 1.2 V, depending on the layer, so only the mean of many is a prediction. A state's shares are as the DFT code divides it among the atoms, and another division would give other shares.", "zero_of_the_shifts": "The blank only adds HfO₂ to HfO₂, which should shift nothing, yet its vacuum step lies 0.41 ± 0.05 V from that of the stack with no layer, for an unknown cause. So the zero of these shifts is unsure by about that much, and those from the blank were mostly more negative than the measured ones. This layer's mean shift is negative from the blank and positive from the stack with no layer, so the calculation doesn't show which way it moves a threshold.", "threshold_shift_of_all_cells_V": {"mean": -0.365, "standard_error": 0.061, "cells": 128, "mean_from_the_stack_with_no_layer": 0.045}, "r2SCAN": {"vacuum_step_hafnia_less_silica_eV": -1.495, "slab_gap_eV": 3.975, "highest_filled_state_shares": {"O": 0.95, "Si": 0.0, "Hf": 0.05, "Ta": 0.0}, "lowest_empty_state_shares": {"O": 0.32, "Si": 0.01, "Hf": 0.02, "Ta": 0.65}, "threshold_shift_V": 0.025, "largest_force_left_eV_per_angstrom": 0.095, "dopants": {"Ta": {"effective_coordination_number": 4.69, "oxygen_bond_angstrom": 1.915, "share_of_its_oxygens_on_Si": 0.3, "share_of_its_oxygens_on_Hf": 0.39}}, "Si_O_Si_bridges": 41, "oxygens_on_one_Si": 14, "O_O_bonds": 0}, "structure_from_the_learned_potentials": {"cell_angstrom": [10.5, 10.5, 31.0], "elements": "O O O O O Si Si O Si Si Si O Si Si O O O Si O Si Si O O Si Si Si O O O O O Si O O O O O O O O Si O O O Si O O O O O O O O Si O O O Si Si O Si Si Si O Si O Si O O O O O Hf O O O Hf O Hf O O O O O O O Hf O O O Hf Hf O O O O Hf O O O O O O Hf Hf O Hf O Hf O O Hf O O Hf Hf O O Hf O Hf O Hf O Hf O Hf O O Hf O Hf O O Hf O O O O O O O Hf Hf O Ta O O O O Ta O O O Ta O Ta O Ta O O O Ta O O O O Ta Ta Ta Ta O O O O O Ta O Ta O O O O O O O", "tags": "101011000000111100101101001100010011001110100001010111001011010010110110211222221212112212212221212111111112222111222112211211122212121221211211111111111111111111111111111111111111111111", "positions_angstrom": [[8.506, 7.448, 10.993], [6.463, 9.793, 5.055], [9.124, 5.431, 12.578], [7.145, 3.904, 5.436], [7.234, 0.134, 15.188], [9.382, 0.917, 8.847], [5.062, 9.721, 5.893], [4.737, 3.018, 5.979], [2.286, 0.317, 5.973], [1.471, 7.931, 7.242], [6.609, 5.971, 8.328], [3.157, 4.156, 7.709], [2.108, 6.225, 11.223], [9.488, 6.146, 11.134], [1.366, 8.323, 8.843], [2.288, 5.083, 12.368], [5.326, 6.929, 7.954], [5.747, 4.28, 6.171], [3.261, 7.324, 11.539], [3.699, 2.698, 7.169], [1.316, 9.714, 9.711], [2.496, 2.854, 9.831], [3.79, 0.089, 5.337], [1.491, 3.241, 15.003], [8.681, 3.822, 6.004], [6.807, 9.943, 8.322], [10.305, 10.322, 9.605], [5.914, 7.804, 11.877], [4.597, 8.189, 5.784], [6.177, 4.528, 7.722], [0.676, 4.201, 8.348], [3.489, 1.571, 9.613], [8.748, 3.639, 7.624], [8.982, 10.395, 5.116], [2.438, 5.542, 9.8], [6.653, 6.178, 9.918], [1.889, 9.407, 6.684], [8.011, 6.479, 7.608], [9.65, 2.347, 9.579], [7.747, 0.673, 8.871], [2.169, 4.198, 8.976], [4.516, 2.015, 8.388], [0.523, 3.543, 13.733], [9.978, 0.842, 7.332], [9.97, 1.032, 5.716], [5.452, 10.163, 7.432], [8.366, 7.775, 5.293], [2.541, 0.261, 9.331], [2.732, 6.909, 6.99], [0.53, 6.641, 11.212], [0.962, 0.732, 5.109], [1.547, 9.392, 11.29], [4.486, 1.321, 10.866], [1.644, 7.436, 15.059], [9.45, 2.54, 5.357], [2.49, 1.681, 6.846], [4.473, 5.798, 13.568], [7.912, 9.303, 5.634], [6.916, 7.651, 10.604], [6.645, 8.914, 9.598], [9.066, 6.73, 6.348], [3.463, 4.505, 13.296], [4.341, 6.862, 6.644], [4.889, 5.607, 5.739], [4.586, 1.709, 12.434], [9.337, 5.275, 5.666], [9.704, 3.824, 8.92], [1.689, 1.723, 15.426], [0.046, 7.358, 6.678], [4.193, 3.274, 12.583], [9.293, 5.0, 9.978], [7.828, 9.237, 7.268], [9.503, 9.372, 24.405], [1.38, 5.871, 22.103], [1.368, 2.5, 21.972], [0.116, 0.622, 24.125], [6.834, 7.621, 25.496], [5.683, 2.372, 25.935], [4.243, 2.37, 24.415], [2.875, 9.363, 25.878], [9.204, 9.413, 22.086], [0.431, 5.872, 25.941], [7.816, 2.43, 17.823], [5.683, 5.875, 25.935], [1.459, 9.332, 22.039], [9.729, 9.714, 18.665], [6.835, 4.122, 25.501], [2.874, 5.866, 25.889], [5.018, 5.611, 18.72], [0.116, 4.12, 24.128], [9.5, 2.372, 24.408], [2.502, 7.61, 21.834], [2.838, 0.62, 23.93], [5.363, 4.12, 24.119], [2.874, 2.362, 25.894], [3.928, 7.368, 20.426], [9.502, 5.872, 24.404], [0.792, 0.597, 20.465], [0.431, 2.369, 25.945], [9.178, 2.338, 22.255], [4.89, 2.279, 18.425], [3.946, 9.421, 22.165], [9.075, 7.478, 20.205], [5.09, 2.365, 20.626], [10.399, 5.928, 20.624], [6.037, 2.633, 15.874], [10.455, 9.226, 20.466], [5.364, 7.618, 24.11], [4.246, 5.868, 24.414], [2.841, 7.608, 23.929], [8.122, 2.376, 25.873], [7.814, 7.555, 21.785], [9.205, 4.185, 20.361], [3.983, 5.838, 22.318], [1.583, 7.617, 25.514], [1.581, 4.117, 25.521], [8.091, 4.122, 23.916], [9.653, 0.671, 16.517], [2.527, 4.17, 21.875], [8.091, 0.626, 23.916], [6.832, 0.622, 25.498], [6.632, 5.735, 21.964], [2.39, 0.668, 21.806], [8.122, 9.372, 25.866], [10.416, 2.444, 20.51], [3.898, 2.327, 22.309], [7.679, 0.631, 21.812], [2.838, 4.11, 23.937], [0.432, 9.37, 25.942], [4.248, 9.368, 24.407], [6.618, 2.379, 22.081], [1.583, 0.618, 25.516], [4.279, 9.502, 18.903], [0.119, 7.622, 24.12], [7.802, 4.024, 21.775], [5.683, 9.372, 25.928], [8.123, 5.876, 25.868], [1.137, 7.583, 20.24], [8.093, 7.62, 23.913], [6.736, 9.279, 22.078], [5.296, 4.944, 16.274], [5.361, 0.622, 24.113], [6.257, 3.672, 17.76], [5.236, 9.131, 20.637], [2.663, 8.134, 13.94], [8.503, 0.636, 18.144], [5.426, 8.562, 14.441], [3.407, 1.114, 20.094], [7.71, 8.007, 16.662], [8.836, 5.678, 15.726], [9.754, 4.843, 14.227], [6.365, 7.468, 20.286], [0.944, 8.617, 15.983], [2.903, 3.97, 14.715], [8.637, 6.529, 17.326], [7.011, 10.145, 17.834], [4.423, 7.599, 13.097], [0.534, 6.381, 14.443], [7.102, 1.922, 14.641], [8.696, 1.14, 20.065], [4.759, 0.019, 16.542], [8.455, 3.274, 14.423], [5.154, 5.808, 20.64], [2.091, 0.275, 17.493], [6.05, 0.534, 20.46], [0.597, 4.068, 16.122], [6.096, 1.664, 13.051], [6.118, 9.196, 16.168], [1.796, 0.123, 12.716], [3.834, 0.574, 18.127], [0.807, 0.056, 16.031], [5.041, 7.77, 16.928], [1.258, 1.581, 11.981], [6.4, 3.958, 20.082], [1.221, 4.334, 20.087], [2.757, 4.661, 17.775], [0.988, 4.299, 18.041], [0.582, 10.331, 14.14], [4.163, 6.074, 17.082], [2.639, 6.622, 16.034], [3.632, 0.608, 13.176], [3.951, 4.18, 20.497], [7.491, 5.376, 18.026], [0.356, 2.594, 18.464], [9.183, 5.906, 22.286], [10.332, 5.871, 18.261]]}, "structure_after_r2SCAN": {"cell_angstrom": [10.5, 10.5, 31.0], "elements": "O O O O O Si Si O Si Si Si O Si Si O O O Si O Si Si O O Si Si Si O O O O O Si O O O O O O O O Si O O O Si O O O O O O O O Si O O O Si Si O Si Si Si O Si O Si O O O O O Hf O O O Hf O Hf O O O O O O O Hf O O O Hf Hf O O O O Hf O O O O O O Hf Hf O Hf O Hf O O Hf O O Hf Hf O O Hf O Hf O Hf O Hf O Hf O O Hf O Hf O O Hf O O O O O O O Hf Hf O Ta O O O O Ta O O O Ta O Ta O Ta O O O Ta O O O O Ta Ta Ta Ta O O O O O Ta O Ta O O O O O O O", "tags": "101011000000111100101101001100010011001110100001010111001011010010110110211222221212112212212221212111111112222111222112211211122212121221211211111111111111111111111111111111111111111111", "positions_angstrom": [[8.464, 7.398, 11.039], [6.463, 9.793, 5.055], [9.007, 5.323, 12.585], [7.145, 3.904, 5.436], [7.091, -0.075, 15.222], [9.385, 0.908, 8.847], [5.062, 9.721, 5.893], [4.737, 3.018, 5.979], [2.286, 0.317, 5.973], [1.471, 7.931, 7.242], [6.609, 5.971, 8.328], [3.157, 4.156, 7.709], [2.039, 6.126, 11.252], [9.422, 6.078, 11.177], [1.36, 8.317, 8.84], [2.249, 4.938, 12.343], [5.326, 6.929, 7.954], [5.747, 4.28, 6.171], [3.178, 7.234, 11.567], [3.699, 2.698, 7.169], [1.317, 9.705, 9.704], [2.493, 2.837, 9.825], [3.79, 0.089, 5.337], [1.346, 3.101, 14.999], [8.681, 3.822, 6.004], [6.807, 9.943, 8.322], [10.307, 10.314, 9.608], [5.85, 7.719, 11.87], [4.597, 8.189, 5.784], [6.177, 4.528, 7.722], [0.676, 4.201, 8.348], [3.482, 1.556, 9.607], [8.748, 3.639, 7.624], [8.982, 10.395, 5.116], [2.401, 5.519, 9.806], [6.637, 6.153, 9.915], [1.889, 9.407, 6.684], [8.011, 6.479, 7.608], [9.659, 2.337, 9.576], [7.75, 0.668, 8.873], [2.164, 4.18, 8.971], [4.516, 2.015, 8.388], [0.411, 3.422, 13.708], [9.978, 0.842, 7.332], [9.97, 1.032, 5.716], [5.452, 10.163, 7.432], [8.366, 7.775, 5.293], [2.538, 0.246, 9.312], [2.732, 6.909, 6.99], [0.471, 6.55, 11.279], [0.962, 0.732, 5.109], [1.556, 9.359, 11.278], [4.461, 1.28, 10.867], [1.503, 7.267, 15.061], [9.45, 2.54, 5.357], [2.49, 1.681, 6.846], [4.398, 5.668, 13.6], [7.912, 9.303, 5.634], [6.884, 7.622, 10.615], [6.652, 8.898, 9.603], [9.066, 6.73, 6.348], [3.384, 4.375, 13.329], [4.341, 6.862, 6.644], [4.889, 5.607, 5.739], [4.561, 1.592, 12.452], [9.337, 5.275, 5.666], [9.703, 3.814, 8.919], [1.562, 1.574, 15.39], [0.046, 7.358, 6.678], [4.162, 3.144, 12.672], [9.261, 4.97, 9.98], [7.828, 9.237, 7.268], [9.05, 9.118, 24.43], [0.974, 5.614, 22.139], [0.98, 2.249, 21.984], [-0.337, 0.368, 24.151], [6.381, 7.368, 25.522], [5.23, 2.118, 25.961], [3.791, 2.116, 24.441], [2.422, 9.109, 25.903], [8.794, 9.154, 22.096], [-0.022, 5.618, 25.967], [7.604, 2.189, 17.849], [5.231, 5.621, 25.961], [1.042, 9.087, 22.072], [9.5, 9.439, 18.614], [6.382, 3.868, 25.527], [2.421, 5.613, 25.915], [4.697, 5.458, 18.781], [-0.337, 3.866, 24.154], [9.047, 2.118, 24.433], [2.092, 7.366, 21.867], [2.385, 0.366, 23.956], [4.91, 3.866, 24.145], [2.422, 2.108, 25.92], [3.546, 7.148, 20.484], [9.049, 5.618, 24.43], [0.467, 0.342, 20.462], [-0.022, 2.115, 25.97], [8.777, 2.074, 22.26], [4.64, 2.022, 18.439], [3.526, 9.186, 22.197], [8.7, 7.233, 20.208], [4.739, 2.117, 20.648], [10.028, 5.671, 20.65], [5.923, 2.421, 15.86], [10.085, 8.983, 20.483], [4.912, 7.364, 24.135], [3.793, 5.614, 24.44], [2.388, 7.354, 23.955], [7.669, 2.122, 25.899], [7.428, 7.328, 21.801], [8.861, 3.922, 20.389], [3.556, 5.593, 22.345], [1.13, 7.363, 25.54], [1.128, 3.863, 25.546], [7.638, 3.868, 23.942], [9.466, 0.493, 16.484], [2.147, 3.914, 21.887], [7.638, 0.372, 23.942], [6.379, 0.369, 25.524], [6.226, 5.476, 21.997], [2.026, 0.412, 21.811], [7.669, 9.119, 25.891], [10.06, 2.178, 20.519], [3.494, 2.073, 22.317], [7.303, 0.378, 21.825], [2.386, 3.856, 23.962], [-0.021, 9.116, 25.968], [3.795, 9.114, 24.433], [6.229, 2.133, 22.107], [1.13, 0.364, 25.542], [4.034, 9.207, 18.859], [-0.334, 7.369, 24.146], [7.423, 3.773, 21.783], [5.23, 9.118, 25.954], [7.67, 5.622, 25.894], [0.759, 7.337, 20.275], [7.64, 7.366, 23.939], [6.327, 9.041, 22.132], [5.026, 4.652, 16.329], [4.908, 0.368, 24.139], [6.037, 3.406, 17.776], [4.845, 8.909, 20.684], [2.584, 7.938, 13.994], [8.309, 0.387, 18.125], [5.336, 8.419, 14.434], [3.118, 0.799, 20.106], [7.542, 7.825, 16.686], [8.691, 5.515, 15.745], [9.622, 4.688, 14.235], [5.982, 7.25, 20.346], [0.762, 8.472, 15.916], [2.751, 3.86, 14.726], [8.401, 6.312, 17.356], [6.788, 9.938, 17.87], [4.348, 7.464, 13.092], [0.413, 6.212, 14.429], [7.035, 1.722, 14.661], [8.396, 0.82, 20.071], [4.574, -0.214, 16.539], [8.367, 3.096, 14.456], [4.764, 5.586, 20.697], [1.89, 0.088, 17.458], [5.721, 0.286, 20.474], [0.395, 3.875, 16.112], [6.077, 1.503, 13.041], [5.962, 8.988, 16.18], [1.768, 0.053, 12.731], [3.63, 0.312, 18.115], [0.632, -0.101, 15.979], [4.896, 7.502, 16.868], [1.303, 1.536, 11.999], [6.079, 3.697, 20.083], [0.893, 4.101, 20.113], [2.492, 4.4, 17.809], [0.725, 4.054, 18.064], [0.467, 10.221, 14.073], [3.946, 5.856, 17.107], [2.403, 6.451, 16.123], [3.623, 0.461, 13.17], [3.614, 3.931, 20.532], [7.211, 5.153, 17.991], [0.049, 2.351, 18.48], [8.766, 5.658, 22.293], [10.053, 5.611, 18.308]]}, "run_times": ["melt and quench of 2 cells with the learned potential PET-MAD, 64 runs (186 atoms): 2,757 to 5,511 s each on 4 vCPUs (AMD EPYC, Intel Xeon).", "r²SCAN relaxation, 128 runs (186 atoms): 140 to 1,916 s each on 16 vCPUs (AMD EPYC, Intel Xeon).", "HSE06 single point, 4 runs (186 atoms): 699 to 1,373 s each on 16 vCPUs (AMD EPYC, Intel Xeon)."]}